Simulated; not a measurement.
{"formula": "LaRh3Sn2", "space_group": "P6/mmm", "property": "optical response and colour of a metal", "method": {"name": "r²SCAN", "program": "dft", "known_error": "In our tests on 21 metals, its reflectance near 633 nm missed the measured one by 4 percentage points in the median, but by 19 to 28 in copper, TiN and AuAl₂, and in an earlier test by 38 in VN."}, "notes": ["The spectrum is that of independent particles, without local fields or spin–orbit coupling. The free electrons' damping isn't calculated, but taken as 0.1 eV. The transitions between bands are smeared by 0.1 eV, and their lifetimes, which would smooth peaks and dips, are left out.", "A reflectance is a flat surface's at normal incidence, and the colour is that of its mirror reflection in daylight. They and ε are means over polarisations. The film is free-standing and has that mean ε, and the sunlight is AM1.5G. The sphere is far smaller than the wavelength, and a value for a range is a mean over photon energy. The dip is the lowest clear local minimum from 390 to 750 nm, and its place is only rough.", "r²SCAN misplaces the f levels of La, so the transitions from or to them are unreliable.", "The lowest plasmon is taken as the first energy at which ε₁ rises through zero with an ε₂ under 2, or under 5 if that zero is sharp. The strongest peak of energy loss can lie far higher. Over 8 eV ε₁ often grazes zero, so the plasmon can be many eV wide, and another zero could have counted. Its energy hasn't been tested against measurement."], "caution": "The crystal's structure or ground state is in some doubt; see the notes after the results.", "values": {"unscreened_plasma_energy_of_free_electrons_eV": 4.27, "least_unscreened_plasma_energy_over_polarisations_eV": 2.37, "polarisation_of_plasmon_and_onset": "along c", "lowest_plasmon_eV": 13.75, "interband_onset_eV": null, "reflectance_percent": {"450 nm": 52, "550 nm": 46, "633 nm": 66, "650 nm": 67}, "permittivity_at_633_nm": {"ε1": -8.3, "ε2": 16}, "dip_in_reflectance": {"wavelength_nm": 520, "reflectance_percent": 43}, "interband_ε2": {"0.5 eV": 44, "0.75 eV": 39, "1 eV": 31, "1.25 eV": 23, "1.5 eV": 20, "2 eV": 14, "3 eV": 9.3, "5 eV": 8.3}, "plasmonic_quality_−ε1/ε2_at_633_nm": 0.5, "colour_CIELAB": {"L*": 76, "a*": 14, "b*": 1, "C*": 14}, "sunlight_absorbed_by_an_opaque_piece_percent": 41, "daylight_through_a_10_nm_film_percent": 35, "width_of_hyperbolic_range_eV": 0.0, "absorption_of_a_small_sphere_in_water_um2_per_um3": {"400 to 700 nm": 20, "700 to 1350 nm": 4.0}, "mean_interband_ε2_from_800_to_2500_nm": 31}, "structure": {"cell": {"a": 5.855, "c": 4.059}, "sites": [["La", "1a", 0, 0, 0], ["Rh", "3g", 0.5, 0, 0.5], ["Sn", "2c", "1/3", "2/3", 0]], "relaxed_in": "r²SCAN", "starting_structure": "a calculated one from the Open Quantum Materials Database"}, "ground_state": {"method": "r²SCAN", "program": "dft", "energy_above_hull_meV_per_atom": 56, "magnetic_order": "none"}, "notes_on_the_results": {"notes": ["The free electrons' plasma energy is 4.27 eV (2.4 across c and 6.6 along c). The plasmon is given for light polarised along c, where the crystal conducts best. With the transitions between bands, the lowest plasmon lies at 13.75 eV, where that polarisation's ε₁ rises through zero and ε₂, with the free electrons' part, is 1.3.", "Up to 8 eV, the mean ε₂ of the transitions between bands has local peaks of 15 at 2.6 eV and 7.8 at 6.2 eV. For light polarised along c, the ε₂ of the transitions between bands is already over 1 at 0.3 eV, the lowest energy that is looked at, so no onset is given. A clear window, in which it stays under 1 just above the plasmon, is looked for only where the plasmon lies under 5 eV.", "At 633 nm, by axis, ε is −7.2 + 21i across c and −10 + 7.2i along c. Depending on the polarisation, it reflects 62% across c and 73% along c, a contrast of 11 points.", "Between 0.5 and 5 eV, a small sphere of it in water absorbs with its most prominent peak at 2.22 eV, where its cross-section for each volume is 23 μm² per μm³ and ε is −3.4 + 8.4i for the polarisation that absorbs most. By 5 eV that cross-section has risen further, to 51. The sphere's plasmon needs ε₁ near −3.5 and a small ε₂.", "From 2.95 eV to 6.22 eV, ε₁ is negative for one polarisation and positive for another, and that is the widest of several such stretches. But to count as hyperbolic it has to be larger in size than ε₂ in both, and no such range is 0.05 eV wide. Within that stretch it comes nearest at 5.68 eV, where ε is 2.9 + 6.6i across c and −2.6 + 4.0i along c.", "The remaining notes are on the crystal's structure and ground state.", "The crystal lies 56 meV per atom above another structure of this formula, one built by analogy with a form of CaRh₃Sn₂, in space group P6mm."]}, "run_times": {"this_property": ["r²SCAN single point with independent-particle optics (6 atoms, 704 k-points, 110 bands, k·p interpolation between the k-points): 82 s on 4 vCPUs (Intel Xeon)."]}}